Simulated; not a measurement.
{"formula": "RuRhPt6", "space_group": "P4/mmm", "property": "magnetic ground state among collinear orders", "method": {"name": "r²SCAN", "program": "dft", "known_error": "On metals with no moment on V to Ni or in an f shell in our tests, it told rightly whether a magnet has a net moment or is an antiferromagnet in 4 of 7, gave moments to 7 of 18 that have no magnetic order, and made weak magnets' moments several times too large. Its competing phases and elements may have used any of our builds. Put on one zero, their energies agreed within 0.13 meV per atom in nine of ten, but about one magnetic run in fifty ended in another state."}, "notes": ["The moments are spins alone, and a site's is that within a sphere whose radius is about 0.4 of its atom's shortest bond.", "A label such as Pt3 counts that element's sites, in the structure's order.", "The values with spin–orbit coupling rest on a further run, with no atom moved and the spins started along c. All the others leave it out.", "The magnetic orders were compared without spin–orbit coupling, which is strong on Ru, and can change which is lowest.", "r²SCAN can give a metal moments that are too large, or that the real one lacks, and can choose the wrong order."], "caution": "Some of these results are doubtful; see the notes after them.", "values": {"magnetic_order": "antiferromagnetic", "kind_of_order_is_decided_in_this_method": true, "net_moment_μB_per_formula_unit": 0.0, "site_moments_μB": {"Ru": [1.75, -1.75], "Rh": [0.07, -0.07], "Pt3": [0.04, -0.04, 0.0]}, "with_spin_orbit": {"sizes_of_spin_moments_μB": {"Ru": 1.6}}, "without_it_on_the_same_k_points": {"sizes_of_spin_moments_μB": {"Ru": 1.77}}, "list_of_orders": [{"order": "the ground state's order (spins opposed in half of the Ru–Ru pairs at 3.90 Å)", "energy_meV_per_magnetic_atom": -65}, {"order": "spins opposed in all of the Ru–Ru pairs at 3.90 Å and none of the Rh–Ru pairs at 3.92 Å (1.2 μB on Ru and 0.6 μB on Rh)", "energy_meV_per_magnetic_atom": -7.9}, {"order": "Rh opposed to Ru (spins opposed in none of the Ru–Ru pairs at 3.90 Å and all of the Rh–Ru pairs at 3.92 Å) (1.3 μB on Ru and 0.5 μB on Rh)", "energy_meV_per_magnetic_atom": 0}]}, "structure": {"cell": {"a": 3.916, "c": 7.804}, "sites": [["Ru", "1a", 0, 0, 0], ["Rh", "1b", 0, 0, 0.5], ["Pt", "1c", 0.5, 0.5, 0], ["Pt", "1d", 0.5, 0.5, 0.5], ["Pt", "4i", 0, 0.5, 0.2482]], "relaxed_in": "r²SCAN", "starting_structure": "a calculated one from the Alexandria database"}, "ground_state": {"method": "r²SCAN", "program": "dft", "energy_above_hull_meV_per_atom": 25}, "notes_on_the_results": {"notes": ["By their coarse meshes of k-points, the list's energies can be several meV off.", "Spins are opposed in half of the Ru–Ru pairs at 3.92 Å and in all at 5.54 Å. The spins form alternating (100) layers, 3.9 Å apart.", "This is the lowest state found from 13 collinear starts. The list's distances and energies, per Ru, are from rougher runs with fewer k-points, on the structure relaxed from parallel spins. With the two compared states relaxed and with the full k-points, this state lies 84 meV per Ru below the state that parallel spins led to. Some spins of a parallel start turned over by themselves, so there is no relaxed parallel state to compare with. The list leaves out further states, from −18.3 up."]}}